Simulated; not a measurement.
{"formula": "GaAl3O6", "space_group": "R-3", "property": "a calculation that gave no result", "of": {"calculation": "a search for hops in a learned potential", "settings": {"ion": "O", "by": "interstitial"}}, "method": {"name": "a search for hops in a learned potential, for the crystal as relaxed in r²SCAN", "program": "UPET 0.3.1, and the DFT code"}, "notes": ["The remaining notes are on the crystal's structure and ground state.", "The gap in r²SCAN is typically 20 to 30% too narrow, by our tests."], "structure": {"cell": {"a": 4.816, "c": 26.233}, "sites": [["Ga", "6c", 0, 0, 0.0722], ["Al", "6c", 0, 0, 0.1751], ["Al", "6c", 0, 0, 0.3246], ["Al", "6c", 0, 0, 0.4272], ["O", "18f", 0.0011, 0.3114, 0.1259], ["O", "18f", 0.0115, 0.7051, 0.3746]], "relaxed_in": "r²SCAN", "starting_structure": "an ordered model of a disordered alloy, made by putting other elements into a structure from the Materials Project or the Crystallography Open Database and relaxing it with the learned potential PET-OMat"}, "ground_state": {"method": "r²SCAN", "program": "dft", "energy_above_hull_meV_per_atom": 13, "magnetic_order": "none"}, "notes_on_the_results": {"notes": ["No barrier is given for interstitial O, since the search in the learned potential failed to reach the saddle of a hop that may decide the barrier, and a second search, in PET-OMat, gave no sound path either. So DFT had no sound path to calculate. The search ran in the learned potential PET-MAD, in a supercell of 80 atoms that repeats every 9.6 Å, with the crystal's lattice held. The interstitial and its saddles were then relaxed again in a cell of 320 atoms (14.2 Å), whose energies are given. The potential has no notion of charge. The interstitial can rest in several forms. Form A is at (0.09, 0.28, 0.27), with 2 Al at 1.89 Å and 1 O at 1.47 Å. Form B, which is as low, is at (0.44, 0.06, 0.31), with 2 Al at 1.92 to 2.11 Å, 1 Ga at 1.94 Å and 1 O at 1.47 Å. Form C, which is 0.12 eV higher, is at (0.25, 0.20, 0.23), with 1 Al at 1.84 Å, 1 Ga at 2.04 Å and 1 O at 1.46 Å. Form D, which is 0.25 eV higher, is at (0.09, 0.51, 0.13), with 2 Al at 1.74 to 1.93 Å and 1 O at 1.42 Å. Energies are counted from the interstitial's lowest form. The interstitial's lowest hops are one from form C to form D, in which 2 atoms move together, by 0.84 and 0.76 Å, with its saddle at 0.49 eV; one from form A to form B, of 2.44 Å, at 0.75 eV; one from form B to form D, of 2.60 Å, at 1.03 eV; one from form B to form C, of 2.37 Å, at 1.09 eV; one from form A to form D, in which 2 atoms move together, by 2.07 and 0.84 Å, at 1.10 eV. Of 40 candidate hops, 20 were followed to a saddle. As the potential relaxes them, without DFT, the hops that it followed to a saddle cross the crystal in the ab plane at 1.15 eV, which is at best an upper limit. That figure doesn't count as a value. Halfway along, and roughly relaxed by the potential in the smaller cell, 3 hops whose saddles weren't reached lie at 0.02 eV, 0.06 eV and 0.17 eV. The search broke down there, so that is no result. 2 of their bands had their highest images at 17.67 eV and 42.15 eV when given up, which is no result either. The search was then repeated with PET-OMat as the potential. As the potential relaxes them, without DFT, the hops that it followed to a saddle cross the crystal in the ab plane at 1.06 eV, which is at best an upper limit. That figure doesn't count as a value. Halfway along, and roughly relaxed by the potential in the smaller cell, 2 hops whose saddles weren't reached lie at 0.12 eV and 0.98 eV. The search broke down there, so that is no result. Their bands had their highest images at 25.89 eV and 1.68 eV when given up, which is no result either. Every barrier, place, length and energy here, but the perfect crystal's, comes from structures that the learned potential relaxed and DFT didn't. Fixed settings of the search for hops, unless a run says otherwise: BFGS relaxes the defect's forms to 0.015 eV/Å or for 150 steps, whichever comes first. A band starts with 5 to 9 images between its ends, and has springs of 1 eV/Å² and the improved tangent. FIRE moves it to 0.3 eV/Å or for 25 steps, and then, with its top image climbing and looser limits for the others, to 0.04 eV/Å or for 80 steps. A band that passes a resting place is split there. A top image that hasn't settled is then moved on its own, by BFGS. A hop is given up if its ends relax to other places, if over 0.12 eV/Å is left on its top image, or if an atom jumps over 2.2 Å between images. In a larger cell BFGS relaxes each form and saddle to 0.01 eV/Å or for 110 steps, with a saddle kept from moving along its band. Any band still running 120 minutes into the search is stopped, and so is any relaxation at 180 minutes. Within one search, any second potential only recalculates the energies, with no atom moved, and its figures aren't given here."]}, "run_times": {"this_calculation": ["The learned potential PET-MAD, relaxations and nudged elastic bands for an interstitial's hops (81 atoms, at least 20 paths, minima and saddles relaxed again with 321 atoms): 94 min on 16 vCPUs (Intel Xeon).", "The learned potential PET-OMat, relaxations and nudged elastic bands for an interstitial's hops (81 atoms, at least 26 paths, minima and saddles relaxed again with 321 atoms): 57 min on 16 vCPUs (Intel Xeon).", "Together these used 40 vCPU-hours."]}}